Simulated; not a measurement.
{"formula": "PbTiO4", "space_group": "I4_1md", "property": "spontaneous polarisation and its reversal", "method": {"name": "r²SCAN, by the Berry phase along a path from a relaxed non-polar structure, at 0 K", "program": "The DFT code, with our own scripts for that structure, the path, the branch and the barrier", "known_error": "In our tests on 22 ferroelectric phases, the polarisation at 0 K was typically 28% from the one measured at finite temperature and usually too high, by half or more in all five with barriers under 5 meV per atom. At worst it was 6.6 times the measured one in SrBi₂Ta₂O₉ and 3.5 times in Sn₂P₂S₆, or 1.9 and 2.3 times other published values, which we took up only after seeing those misses. No measurement tests the barrier or the field."}, "notes": ["The polarisation by this route is the change from the reference, a non-polar structure halfway to the reversed crystal, on the one branch that the Berry phase follows over 10 points of a path from there to the crystal, which are interpolated and not relaxed. It is the charge that this route carries, and one that moves other atoms, or turns whole molecules, can give another size or the opposite sign.", "The reference was relaxed with its symmetry held, and is given with its own axes, origin and order of sites.", "The shifts of the crystal's sites run from the reference to the crystal, and are measured from the mean of the O atoms.", "The ideal field comes from the path's steepest slope of the energy against the polarisation, with the whole crystal turning over at once. Real crystals switch at far lower fields, by moving the walls between domains, if they don't break down first.", "The search went on to far references, which take a large shear, or a shift of over 1.2 Å for some atom or 0.56 Å as a root mean square.", "Where a cation has a lone pair, as Pb, Bi and Sn can, r²SCAN can greatly overstate the polar distortion, as it did in PbTiO₃ and Sn₂P₂S₆.", "The values leave out spin–orbit coupling.", "The remaining notes are on the crystal's structure and ground state.", "The gap in r²SCAN is typically 20 to 30% too narrow, by our tests."], "caution": "Some of these results are doubtful; see the notes after them.", "values": {"spontaneous_polarisation_μC_per_cm2": null, "switching_barrier_upper_bound_meV_per_atom": 198, "polar_well_depth_upper_bound_meV_per_atom": 112, "ideal_switching_field_upper_bound_MV_per_cm": 60.0, "polarisation_by_this_route_μC_per_cm2": 142, "its_components_along_the_axes_μC_per_cm2": {"c": -142}, "quanta_between_branches_μC_per_cm2": {"c": 70.4}, "shifts_along_the_polarisation_Å": {"Pb": 0.79, "Ti": 0.83, "O1": -0.5, "O2": 0.5}, "reference_band_gap_eV": 1.89, "reference_energy_above_the_crystal_meV_per_atom": 112, "reference_structure": {"space_group": "I4_1/amd", "origin_choice": 2, "cell": {"a": 6.83, "c": 6.72}, "sites": [["Pb", "4a", 0, 0.75, 0.125], ["Ti", "4b", 0, 0.25, 0.375], ["O", "16h", 0, 0.0534, 0.1942]]}}, "structure": {"cell": {"a": 6.745, "c": 6.41}, "sites": [["Pb", "4a", 0, 0, 0], ["Ti", "4a", 0, 0, 0.4947], ["O", "8b", 0, 0.3021, 0.5214], ["O", "8b", 0, 0.3105, 0.9758]], "relaxed_in": "r²SCAN", "starting_structure": "a calculated one from the Alexandria database"}, "ground_state": {"method": "r²SCAN", "program": "dft", "energy_above_hull_meV_per_atom": 75, "magnetic_order": "none"}, "notes_on_the_results": {"notes": ["The polarisation is given as this route's and not as the crystal's, since the crystal nearly has a centre of symmetry but for the order of its elements. The route takes ions to other sites, and the crystal's own distortion may give far less.", "The path has a hump, 47% of the way from the crystal to the reference. It may be far smaller or absent on a better path, and another route could be easier. Without the hump, the barrier would be the reference's own height.", "The path has a gap at every point that was calculated.", "Another reference, in space group I4_1/amd, lies 499 meV per atom above the crystal. It gives no polarisation, since it has no gap, or one under 0.15 eV, in r²SCAN (whose gaps are usually too narrow).", "A far one, in space group Imma, lies 225 meV per atom above the crystal. It gives no polarisation, since it has no gap, or one under 0.15 eV, in r²SCAN (whose gaps are usually too narrow)."]}, "run_times": {"this_property": ["r²SCAN relaxation, 4 runs (12 atoms): from 15 s (5×5×5 k-mesh, 4 steps) to 24 s (4×4×4 k-mesh, 12 steps) on 4 vCPUs (AMD EPYC), summing to 72 s.", "r²SCAN relaxation (12 atoms, 245 k-points, 8 steps): 14 s on 16 vCPUs (AMD EPYC).", "r²SCAN single point, 2 runs (12 atoms): 9 s (6×6×6 k-mesh) and 12 s (256 k-points) on 4 vCPUs (AMD EPYC).", "r²SCAN single point (12 atoms, 720 k-points): 10 s on 16 vCPUs (AMD EPYC).", "r²SCAN single point with band energies, 6 runs (12 atoms): from 5 s (4×4×4 k-mesh, bands at 5 k-points) to 9 s (5×5×5 k-mesh, bands at 10 k-points) on 4 vCPUs (AMD EPYC), summing to 44 s.", "r²SCAN single point with band energies (12 atoms, 5×5×5 k-mesh, bands at 427 k-points): 12 s on 16 vCPUs (AMD EPYC).", "r²SCAN single point with Berry-phase polarisation, 12 runs (12 atoms, 6×6×6 k-mesh): 26 to 37 s each on 4 vCPUs (AMD EPYC), summing to 6.4 min.", "Together these used 44 vCPU-minutes."]}}